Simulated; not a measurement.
{"material": "P6/mmm BaAg₅(0001) on Pm-3m YPt₃(111)", "family": "joints between two conductors", "design": {"substrate": "YPt3", "film": "BaAg5", "fit": 1}, "method": "One abrupt interface between two stoichiometric slabs in vacuum, at 0 K, with the film strained to the substrate. Indices are on the axes of each space group's standard setting. Each crystal was relaxed beforehand in r²SCAN+rVV10 in VASP. The learned potential PET-MAD ranked its faces and endings, and with D3 chose the arrangement, and but for magnetic metals and some other magnets set the film's thinning and inner displacements and each slab's far face, which DFT holds as they are. r²SCAN+rVV10 in our DFT code (PAW, 480 eV, dipole correction) relaxed up to 6 Å on each side of the interface, and the same atoms of each slab alone, for up to three pairs of endings. The values are those of the pair with the highest work of separation less the cost of its two cuts, which is the potential's less what the bare slabs gain in DFT.", "check_against_measurements": {"summary": "The works were compared with published values for 30 pairs. The 6 pairs of solid elements, whose values rest on estimated surface energies, were 0.27 J/m² off (root mean square), but the 24 of a metal on a carbide, nitride or boride, mostly measured as liquid drops and then raised by 28% (the median by which the solid metals' calculated surface energies exceed their liquids' measured surface tensions), were 1.3 J/m² too high on average, and their differences hardly beat predicting none (1.15 against 1.26 J/m²). The work functions of 41 faces, nearly all of elements, were 0.31 eV off, and 0.11 eV too low on average. Works between other compounds, and the distance, are unchecked. About a fifth of the library was added after this comparison: most of its magnets, ordered alloys and semimetals, every crystal of over 24 atoms, and those with Pr, Nd or a noble gas.", "properties": {"work of separation": {"bar": "missed, with an error in a change of 1.18 J/m², against a bar of 0.45 and 1.44 for predicting no change", "least_change_taken_as_resolved": "1.45 J/m²"}, "contact potential": {"bar": "missed, with an error in a change of 0.41 eV, against a bar of 0.30 and 0.82 for predicting no change", "least_change_taken_as_resolved": "0.45 eV"}}}, "warnings": ["Nothing tests how far the two crystals would react in time, or whether this interface could be grown. Other faces, endings or oxygen contents can give very different values."], "substrate": {"formula": "YPt3", "space_group": "Pm-3m", "lattice_lengths_A": [4.088, 4.088, 4.088], "face": "(111)", "cells_in_the_ending": 1, "outer_planes_before_relaxing": "YPt₃, YPt₃ at 2.4 Å", "on_the_relaxed_bare_face": "each element's outermost atom lies at a depth of 0.0 Å for Y and 0.2 Å for Pt", "bare_work_function_eV": 4.39}, "film": {"formula": "BaAg5", "space_group": "P6/mmm", "lattice_lengths_A": [5.825, 5.825, 4.541], "face": "(0001)", "cells_in_the_ending": 1, "outer_planes_before_relaxing": "Ag₃, BaAg₂ at 2.3 Å", "on_the_relaxed_bare_face": "each element's outermost atom lies at a depth of 0.0 Å for Ag and 2.0 Å for Ba", "note": "The lattice lengths are the unstrained crystal's, and the bare levels the strained film's.", "bare_work_function_eV": 4.2}, "fit": "1 cell of BaAg₅(0001) on 1 of YPt₃(111), with [2-1-10] along [10-1], in 28.9 Å² and 38 atoms; the film is strained by −0.7% and −0.7% in the plane and +0.9% along its normal", "values": {"work_of_separation_J_per_m2": 2.6, "shortest_distance_across_A": 2.72, "contact_potential_eV": -0.19}, "standard_errors": {"work_of_separation_J_per_m2": 0.04, "contact_potential_eV": 0.57, "shortest_distance_across_A": 0.05}, "definitions": {"work_of_separation_J_per_m2": "The energy to part the interface into two relaxed slabs, with the film still strained.", "shortest_distance_across_A": "The shortest distance between an atom of the substrate and one of the film.", "contact_potential_eV": "The film's work function less the substrate's, on the bare faces that join.", "standard_errors": "Rough allowances for tied endings, a field in a slab, charge in r²SCAN's bands or a semimetal's gap on the k-mesh. They aren't statistical, and leave out the method's own error."}, "search": ["the learned potential PET-MAD, with D3's dispersion, relaxed 32 placings of 2 pairs of endings, and has a work of separation of 2.59 J/m² for this one", "YPt₃ ends, before relaxing and in one cell of its face, in YPt₃, YPt₃ at 2.4 Å", "BaAg₅ ends, before relaxing and in one cell of its face, in Ag₃, BaAg₂ at 2.3 Å"], "other_endings": ["in the same DFT with BaAg₅ ending in BaAg₂, Ag₃ at 2.3 Å, which ranks 0.08 J/m² behind: contact potential −1.34 eV and work of separation 2.53 J/m², with a bare work function of 3.05 eV for BaAg₅ and Ag–Pt nearest across (its joined cell's furthest atom, of Ba, moved 0.23 Å)", "another pair of endings ties with the first, in this ranking or in the potential's alone, so its values could have come first"], "bonding": "shortest distance across 2.72 Å (Ag–Pt, the film's atom first); contacts within 1.17 times their covalent radii and 0.7 Å of both atoms' shortest: Ag–Pt 24.2 per nm² at 2.72–2.93 Å, Ag–Y 6.9 per nm² at 3.05–3.06 Å", "structure": {"cell_A": [[5.782, 0.0, 0.0], [-2.891, 5.007, 0.0], [0.0, 0.0, 38.4]], "symbols": "Y Pt Pt Pt Y Pt Pt Pt Y Pt Pt Pt Y Pt Pt Pt Y Pt Pt Pt Ba Ag Ag Ag Ag Ag Ba Ag Ag Ag Ag Ag Ba Ag Ag Ag Ag Ag", "substrate_atoms": 20, "positions_from_the_learned_potential_A": [[-0.0, 3.34, 7.41], [4.35, 0.83, 7.64], [2.89, 3.36, 7.64], [1.44, 0.83, 7.64], [0.0, 0.0, 9.95], [1.43, 2.52, 9.94], [-0.0, 4.99, 9.94], [-1.43, 2.52, 9.94], [2.89, 1.67, 12.29], [-1.45, 4.17, 12.29], [0.0, 1.67, 12.29], [1.45, 4.17, 12.29], [-0.0, 3.34, 14.67], [4.35, 0.83, 14.63], [2.89, 3.35, 14.63], [1.44, 0.83, 14.63], [0.04, 0.01, 17.0], [1.46, 2.48, 17.01], [2.88, 0.02, 17.01], [4.25, 2.44, 17.01], [1.29, 0.75, 30.99], [1.3, 4.09, 30.73], [4.18, 2.41, 30.73], [4.19, 0.74, 28.45], [2.75, 3.25, 28.44], [-0.15, 3.25, 28.45], [1.29, 0.74, 26.16], [1.29, 4.08, 26.16], [4.18, 2.41, 26.16], [4.18, 0.74, 23.86], [2.74, 3.24, 23.87], [-0.15, 3.24, 23.9], [1.27, 0.73, 21.42], [1.24, 4.05, 21.61], [4.24, 2.44, 21.62], [4.1, 0.75, 19.39], [2.7, 3.17, 19.39], [-0.16, 3.25, 19.24]], "relaxed_positions_A": [[-0.0, 3.34, 7.41], [4.35, 0.83, 7.64], [2.89, 3.36, 7.64], [1.44, 0.83, 7.64], [0.0, 0.0, 9.95], [1.43, 2.52, 9.94], [-0.0, 4.99, 9.94], [-1.43, 2.52, 9.94], [2.89, 1.67, 12.29], [-1.45, 4.17, 12.29], [0.0, 1.67, 12.29], [1.45, 4.17, 12.29], [-0.01, 3.33, 14.68], [4.34, 0.83, 14.64], [2.89, 3.34, 14.64], [1.45, 0.83, 14.63], [0.04, 0.01, 16.97], [1.46, 2.48, 17.0], [2.89, 0.02, 17.0], [4.27, 2.45, 17.02], [1.28, 0.75, 30.99], [1.29, 4.09, 30.73], [4.16, 2.42, 30.73], [4.18, 0.74, 28.45], [2.73, 3.25, 28.44], [-0.16, 3.25, 28.45], [1.28, 0.74, 26.16], [1.28, 4.08, 26.16], [4.17, 2.41, 26.16], [4.17, 0.74, 23.87], [2.73, 3.24, 23.88], [-0.16, 3.25, 23.89], [1.27, 0.72, 21.36], [1.26, 4.04, 21.62], [4.2, 2.44, 21.62], [4.11, 0.75, 19.39], [2.7, 3.17, 19.39], [-0.16, 3.24, 19.24]], "largest_force_eV_per_A": 0.041}, "run_times": ["structure search with the learned potential PET-MAD and D3 (38 atoms): 112 s on 16 vCPUs (Intel Xeon).", "r²SCAN+rVV10 relaxation of a slab in our DFT code, 5 runs (18 to 38 atoms): 31 to 100 s each on 16 vCPUs (AMD EPYC, Intel Xeon).", "r²SCAN+rVV10 single point of a slab in our DFT code, 5 runs (18 to 38 atoms): 22 to 97 s each on 16 vCPUs (AMD EPYC, Intel Xeon)."]}